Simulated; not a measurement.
{"formula": "Zr3In3Al2", "space_group": "P-62m", "property": "electric field gradients and quadrupole couplings", "method": {"name": "r²SCAN", "program": "dft", "known_error": "In our tests on 74 crystals, 83 quadrupole couplings of various elements lay typically 10% from the measured ones, and within 25% four times in five, though small ones can be far off."}, "notes": ["The gradients are for atoms at rest. Vzz is the tensor's principal value of largest size. A coupling is the size of eQVzz/h, for the isotope's tabulated quadrupole moment Q (Stone, IAEA, INDC(NDS)-0833, 2021).", "Spin–orbit coupling is left out, which can move the gradients at and beside In. In our tests it moved some heavy elements' by next to nothing, and Bi's in Bi₂Se₃ by over half."], "caution": "Some of these results are doubtful; see the notes after them.", "values": {"sites": {"Zr": {"Vzz_1e21_V_per_m2": -11.5, "asymmetry": 0.3, "isotope": "91Zr", "quadrupole_coupling_size_MHz": 49.0, "highest_NQR_line_MHz": 14.4}, "In": {"Vzz_1e21_V_per_m2": -8.11, "asymmetry": 0.12, "isotope": "115In", "quadrupole_coupling_size_MHz": 151, "highest_NQR_line_MHz": 25.2}, "Al": {"Vzz_1e21_V_per_m2": 0.55, "asymmetry": 0.0, "Vzz_axis": "along c", "isotope": "27Al", "quadrupole_coupling_size_MHz": 1.96, "highest_NQR_line_MHz": 0.587}}}, "structure": {"cell": {"a": 7.618, "c": 3.337}, "sites": [["Zr", "3f", 0.3999, 0, 0], ["In", "3g", 0.7588, 0, 0.5], ["Al", "2d", "1/3", "2/3", 0.5]], "relaxed_in": "r²SCAN", "starting_structure": "a calculated one from the Alexandria database"}, "ground_state": {"method": "r²SCAN", "program": "dft", "energy_above_hull_meV_per_atom": 94, "magnetic_order": "none"}, "notes_on_the_results": {"notes": ["By Löwdin's projections, Al's p orbital along the axis of Vzz holds 0.79 electrons, and the two across it 0.78 each on average. These counts move charge from anions to cations, so they compare only between sites with like neighbours, and to about 0.03 electron. In our tests an imbalance of under 0.2 electron followed the gradient poorly.", "At Zr and In, a coarser mesh of k-points may change the gradient by up to a quarter, or by 0.04 × 10²¹ V/m² where it is small."]}, "run_times": {"this_property": ["r²SCAN single point with electric field gradients (8 atoms, 2,904 k-points): 24 s on 16 vCPUs (Intel Xeon).", "r²SCAN single point with electric field gradients (8 atoms, 1,539 k-points): 49 s on 4 vCPUs (Intel Xeon).", "r²SCAN single point (8 atoms, 735 k-points): 39 s on 4 vCPUs (Intel Xeon).", "Together these used 12 vCPU-minutes."]}}